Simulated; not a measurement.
{"series": "A free film of polar orthorhombic (Pca2₁) ZrO2 with (111) faces, 3 layers of cations thick, at its crystal's own lattice, with both faces ended alike", "what_changes": "the ending", "about": "These values are gathered from the members' own records, and the series may have further members that aren't given here. A pair of members is compared in the methods that have both. The methods disagree on it if two put it in opposite orders, each by more than any stated margin, and it's otherwise too close to tell if one is within that margin. Signs are counted likewise. A percentage is null where the mean size is within the margin. Agreement between methods doesn't show that they're right.", "quantities": [{"quantity": "the film's gap, in eV", "methods_and_checks": [{"for": ["bare"], "about": "Single points, in VASP unless another code is named, on r²SCAN+rVV10 structures that the learned potential PET-MAD searched, at 0 K with static nuclei. One-shot HSE06 is HSE06's energy and levels on r²SCAN+rVV10's orbitals, without self-consistency. The crystals' ionisation energies in HSE06, one-shot or self-consistent, against 9 from photoemission on oxides and GaN: 7% off on average (our mark is 10%), and 3 are too large in size; the changes between them are 71% off (mark 50%), and 24 of 27 go the right way. This missed our marks. A search with twice the effort, from another seed, found a lower form, by over 0.02 J/m², in 0 of 40 bare films that keep their phase. The largest gain was 0.00 J/m², or 0% of their mean surface energy. The records give the forms so found, but a film with no such start may have missed as much. One-shot gaps are wider than self-consistent ones by 10% in TiO2, 32% in CeO2, and within 5% of them in our other compounds that had both."}, {"for": ["4 × (H2O taken up) on each face"], "about": "Single points, in VASP unless another code is named, on r²SCAN+rVV10 structures that the learned potential PET-MAD searched, at 0 K with static nuclei. One-shot HSE06 is HSE06's energy and levels on r²SCAN+rVV10's orbitals, without self-consistency. The crystals' ionisation energies in HSE06, one-shot or self-consistent, against 9 from photoemission on oxides and GaN: 7% off on average (our mark is 10%), and 3 are too large in size; the changes between them are 71% off (mark 50%), and 24 of 27 go the right way. This missed our marks. A search with twice the effort, from another seed, found a lower form, by over 0.02 J/m², in 3 of 34 films with an ending or moved ions that keep their phase. The largest gain was 0.09 J/m², or 8% of their mean surface energy. The records give the forms so found, but a film with no such start may have missed as much. With hydrogen on the faces, the levels depend on which of several nearly tied arrangements is lowest. In 33 of our first 94 watered films with several forms, those within 0.1 eV of each other differed by over 0.5 eV in the vacuum's step, and by up to 1.9 eV, or 30% of an ionisation energy. One-shot gaps are wider than self-consistent ones by 10% in TiO2, 32% in CeO2, and within 5% of them in our other compounds that had both."}, {"for": ["4 × (O replaced by 2 F) on each face"], "about": "Single points, in VASP unless another code is named, on r²SCAN+rVV10 structures that the learned potential PET-MAD searched, at 0 K with static nuclei. One-shot HSE06 is HSE06's energy and levels on r²SCAN+rVV10's orbitals, without self-consistency. The crystals' ionisation energies in HSE06, one-shot or self-consistent, against 9 from photoemission on oxides and GaN: 7% off on average (our mark is 10%), and 3 are too large in size; the changes between them are 71% off (mark 50%), and 24 of 27 go the right way. This missed our marks. A search with twice the effort, from another seed, found a lower form, by over 0.02 J/m², in 3 of 34 films with an ending or moved ions that keep their phase. The largest gain was 0.09 J/m², or 8% of their mean surface energy. The records give the forms so found, but a film with no such start may have missed as much. One-shot gaps are wider than self-consistent ones by 10% in TiO2, 32% in CeO2, and within 5% of them in our other compounds that had both."}], "members": [{"member": "bare", "note": "Its faces have over 11 μC/cm² of uncancelled charge.", "r²SCAN+rVV10": 3.71, "one-shot HSE06": 4.9, "HSE06": 4.75}, {"member": "4 × (H2O taken up) on each face", "note": "Its faces have over 11 μC/cm² of uncancelled charge. Some of its molecules are on no cation, and its levels depend on how those are turned, so they aren't compared."}, {"member": "4 × (O replaced by 2 F) on each face", "note": "A film that we count as having left this phase is 0.15 J/m² lower in r²SCAN+rVV10. Its faces have over 11 μC/cm² of uncancelled charge. Any faces with which it leaves its phase are passed over, so its faces needn't be those that it has at other thicknesses. The lowest form with which it passes our marks differs from those of the like films of HfO2 and Hf0.5Zr0.5O2.", "r²SCAN+rVV10": 4.7, "one-shot HSE06": 5.96, "HSE06": 5.86}], "agreement": {"margin": 0.05, "all methods": {"on_each_member's_sign": {"agree": 2, "disagree": 0}, "on_each_pair's_order": {"agree": 1, "disagree": 0}}, "one-shot HSE06 against r²SCAN+rVV10": {"on_each_member's_sign": {"agree": 2, "disagree": 0}, "on_each_pair's_order": {"agree": 1, "disagree": 0}, "mean_difference": 1.23, "mean_absolute_difference_as_percent_of_the_mean_size": 29.1, "mean_absolute_difference_in_changes_between_members_as_percent_of_their_mean_size": 7.1}, "HSE06 against r²SCAN+rVV10": {"on_each_member's_sign": {"agree": 2, "disagree": 0}, "on_each_pair's_order": {"agree": 1, "disagree": 0}, "mean_difference": 1.1, "mean_absolute_difference_as_percent_of_the_mean_size": 26.2, "mean_absolute_difference_in_changes_between_members_as_percent_of_their_mean_size": 12.1}}}, {"quantity": "the vacuum's level beside the polarisation's negative face, over that beside its positive one, in eV", "methods_and_checks": [{"for": ["bare"], "about": "Single points, in VASP unless another code is named, on r²SCAN+rVV10 structures that the learned potential PET-MAD searched, at 0 K with static nuclei. One-shot HSE06 is HSE06's energy and levels on r²SCAN+rVV10's orbitals, without self-consistency. It hasn't been checked against measurements. A search with twice the effort, from another seed, found a lower form, by over 0.02 J/m², in 0 of 40 bare films that keep their phase. The largest gain was 0.00 J/m², or 0% of their mean surface energy. The records give the forms so found, but a film with no such start may have missed as much."}, {"for": ["4 × (O replaced by 2 F) on each face"], "about": "Single points, in VASP unless another code is named, on r²SCAN+rVV10 structures that the learned potential PET-MAD searched, at 0 K with static nuclei. One-shot HSE06 is HSE06's energy and levels on r²SCAN+rVV10's orbitals, without self-consistency. It hasn't been checked against measurements. A search with twice the effort, from another seed, found a lower form, by over 0.02 J/m², in 3 of 34 films with an ending or moved ions that keep their phase. The largest gain was 0.09 J/m², or 8% of their mean surface energy. The records give the forms so found, but a film with no such start may have missed as much."}], "members": [{"member": "bare", "note": "Its faces have over 11 μC/cm² of uncancelled charge.", "r²SCAN+rVV10": 0.77, "r²SCAN": 0.78, "PBEsol": 0.71, "LDA": 0.71}, {"member": "4 × (O replaced by 2 F) on each face", "note": "A film that we count as having left this phase is 0.15 J/m² lower in r²SCAN+rVV10. Its faces have over 11 μC/cm² of uncancelled charge. Any faces with which it leaves its phase are passed over, so its faces needn't be those that it has at other thicknesses. The lowest form with which it passes our marks differs from those of the like films of HfO2 and Hf0.5Zr0.5O2.", "r²SCAN+rVV10": 0.51, "r²SCAN": 0.52, "PBEsol": 0.47, "LDA": 0.47}], "agreement": {"margin": 0.05, "all methods": {"on_each_member's_sign": {"agree": 2, "disagree": 0}, "on_each_pair's_order": {"agree": 1, "disagree": 0}}, "r²SCAN against r²SCAN+rVV10": {"on_each_member's_sign": {"agree": 2, "disagree": 0}, "on_each_pair's_order": {"agree": 1, "disagree": 0}, "mean_difference": 0.01, "mean_absolute_difference_as_percent_of_the_mean_size": 1.6, "mean_absolute_difference_in_changes_between_members_as_percent_of_their_mean_size": 0.0}, "PBEsol against r²SCAN+rVV10": {"on_each_member's_sign": {"agree": 2, "disagree": 0}, "on_each_pair's_order": {"agree": 1, "disagree": 0}, "mean_difference": -0.05, "mean_absolute_difference_as_percent_of_the_mean_size": 7.8, "mean_absolute_difference_in_changes_between_members_as_percent_of_their_mean_size": 7.7}, "LDA against r²SCAN+rVV10": {"on_each_member's_sign": {"agree": 2, "disagree": 0}, "on_each_pair's_order": {"agree": 1, "disagree": 0}, "mean_difference": -0.05, "mean_absolute_difference_as_percent_of_the_mean_size": 7.8, "mean_absolute_difference_in_changes_between_members_as_percent_of_their_mean_size": 7.7}}}, {"quantity": "the polar shift in the film's middle, as a percentage of the crystal's", "methods_and_checks": [{"for": ["bare"], "about": "Single points, in VASP unless another code is named, on r²SCAN+rVV10 structures that the learned potential PET-MAD searched, at 0 K with static nuclei. One-shot HSE06 is HSE06's energy and levels on r²SCAN+rVV10's orbitals, without self-consistency. It hasn't been checked against measurements. A search with twice the effort, from another seed, found a lower form, by over 0.02 J/m², in 0 of 40 bare films that keep their phase. The largest gain was 0.00 J/m², or 0% of their mean surface energy. The records give the forms so found, but a film with no such start may have missed as much."}, {"for": ["4 × (H2O taken up) on each face"], "about": "Single points, in VASP unless another code is named, on r²SCAN+rVV10 structures that the learned potential PET-MAD searched, at 0 K with static nuclei. One-shot HSE06 is HSE06's energy and levels on r²SCAN+rVV10's orbitals, without self-consistency. It hasn't been checked against measurements. A search with twice the effort, from another seed, found a lower form, by over 0.02 J/m², in 3 of 34 films with an ending or moved ions that keep their phase. The largest gain was 0.09 J/m², or 8% of their mean surface energy. The records give the forms so found, but a film with no such start may have missed as much. With hydrogen on the faces, the levels depend on which of several nearly tied arrangements is lowest. In 33 of our first 94 watered films with several forms, those within 0.1 eV of each other differed by over 0.5 eV in the vacuum's step, and by up to 1.9 eV, or 30% of an ionisation energy."}, {"for": ["4 × (O replaced by 2 F) on each face"], "about": "Single points, in VASP unless another code is named, on r²SCAN+rVV10 structures that the learned potential PET-MAD searched, at 0 K with static nuclei. One-shot HSE06 is HSE06's energy and levels on r²SCAN+rVV10's orbitals, without self-consistency. It hasn't been checked against measurements. A search with twice the effort, from another seed, found a lower form, by over 0.02 J/m², in 3 of 34 films with an ending or moved ions that keep their phase. The largest gain was 0.09 J/m², or 8% of their mean surface energy. The records give the forms so found, but a film with no such start may have missed as much."}], "members": [{"member": "bare", "note": "Its faces have over 11 μC/cm² of uncancelled charge.", "r²SCAN+rVV10": 74.0}, {"member": "4 × (H2O taken up) on each face", "note": "Its faces have over 11 μC/cm² of uncancelled charge. Some of its molecules are on no cation, and its levels depend on how those are turned, so they aren't compared.", "r²SCAN+rVV10": 66.0}, {"member": "4 × (O replaced by 2 F) on each face", "note": "A film that we count as having left this phase is 0.15 J/m² lower in r²SCAN+rVV10. Its faces have over 11 μC/cm² of uncancelled charge. Any faces with which it leaves its phase are passed over, so its faces needn't be those that it has at other thicknesses. The lowest form with which it passes our marks differs from those of the like films of HfO2 and Hf0.5Zr0.5O2.", "r²SCAN+rVV10": 61.0}]}]}